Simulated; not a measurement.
{"material": "amorphous Sb₅₁Se₄₉", "family": "selector and phase-change alloys", "design": {"base": "Sb", "second": "Se", "second_percent": 49, "third": null, "third_percent": 0, "fourth": null, "fourth_percent": 0}, "nominal_atomic_percent": {"Sb": 51.0, "Se": 49.0}, "method": "One cell of this glass, which learned potentials quenched from the melt and DFT then relaxed. One cell's values scatter about the glass's. The melts were cooled under a load, which was chosen to bring six trial glasses near their measured densities. So fast a quench leaves more disorder than a real glass has, and the composition may really crystallise or unmix. VASP then calculated the cells in r²SCAN+rVV10 at one k-point, without spin. A cell counts as relaxed if no force is over 0.15 eV/Å. A learned potential proposes how the ions follow a strain or a field, and directions in which it slides are pinned. That can leave one cell's modulus a fifth too high. The moduli are Voigt's averages, an upper bound. Neighbours are counted within 0.4 Å of the sum of their covalent radii but not across four-membered rings, and their means are over the atoms. The mean bond length averages each kind of bond's median. The formation energy is from the elements' crystals and molecules, whose runs had their own cutoff and k-meshes, with no correction. The electrons' responses are plain r²SCAN's. The spectrum is of independent electrons on a finer mesh, with the empty bands raised by HSE06's shift. Tauc's line is fitted where α is 100,000 to 400,000 per cm. The index is at 1550 nm, from that spectrum alone. The index leaves out the defects' absorption, below the Tauc gap or under 0.25 eV in r²SCAN. A nearly gapless cell's index can be a fifth from the others'.", "check_against_measurements": {"summary": "Against measurements on chalcogenide films and glasses, this method's mean error, and its root-mean-square error in a change, were: density 3% low and 4% (32 cases, and 1 with no value); Young's modulus 14% low and 20% (32 cases); index 7% high and 11% (18 cases); dielectric constant κ 4% high and 24% (8 cases, and 2 with no value); Tauc gap 22% low and 29% (27 cases). Over amorphous materials of all sorts, they were 1% high and 2% for 50 bond lengths, and 1% high and 13% for 53 coordination numbers. Between like materials the Tauc gap did no better than predicting no change. There were too few cases to judge dielectric constant κ. No formation energy or thermal conductivity was compared.", "properties": {"density": {"bar": "met", "least_change_taken_as_resolved": "10%"}, "Young's modulus": {"bar": "missed, with an error in a change of 20%, against a bar of 13% and 44% for predicting no change", "least_change_taken_as_resolved": "22%"}, "refractive index": {"bar": "missed, with an error in a change of 11%, against a bar of 3.5% and 22% for predicting no change", "least_change_taken_as_resolved": "13%"}, "mean bond length": {"bar": "missed, with an error in a change of 2.7% among films, against a bar of 2% and 22% for predicting no change", "least_change_taken_as_resolved": "4%"}, "mean coordination number": {"bar": "missed, with an error in a change of 13% (15% among films), against a bar of 10% and 69% for predicting no change", "least_change_taken_as_resolved": "17%"}}, "failed": {"Tauc gap, between like materials": "an error in a change of 29%, against a bar of 9% and 24% for predicting no change"}}, "atoms_in_the_cell": {"Sb": 52, "Se": 50}, "density_g_per_cm3": 5.546, "youngs_modulus_gpa": 24.814, "mean_coordination": 2.608, "mean_bond_length_angstrom": 2.701, "formation_energy_ev_per_atom": -0.129, "static_dielectric_constant": 32.133, "refractive_index": 4.357, "tauc_gap_ev": 0.764, "bulk_modulus_gpa": 18.368, "shear_modulus_gpa": 9.732, "electronic_dielectric_constant": 15.681, "hse06_gap_between_levels_at_gamma_ev": 0.684, "failures": [], "structure_from_the_learned_potential": {"cubic_cell_side_angstrom": 14.444, "positions_angstrom": {"Sb": [[6.838, 5.592, 12.137], [11.526, 13.536, 12.987], [1.798, 5.595, 1.042], [1.429, 2.98, 5.099], [3.827, 8.402, 8.05], [3.699, 1.755, 1.996], [7.793, 11.464, 3.501], [7.391, 6.491, 3.211], [7.35, 1.118, 12.532], [8.536, 4.415, 0.545], [11.799, 4.937, 12.769], [8.641, 11.165, 12.967], [4.203, 4.807, 4.704], [3.58, 3.731, 8.85], [4.869, 12.235, 0.918], [0.533, 0.034, 10.204], [7.23, 5.441, 7.358], [4.318, 5.021, 14.173], [11.488, 6.803, 3.263], [13.698, 12.374, 1.413], [7.43, 1.682, 8.907], [12.526, 8.236, 0.364], [0.294, 6.141, 9.373], [11.295, 13.841, 8.749], [7.456, 1.82, 4.498], [13.399, 9.338, 11.31], [1.005, 1.11, 13.82], [8.242, 11.448, 8.715], [4.185, 12.537, 8.794], [2.819, 9.017, 0.608], [13.614, 3.55, 8.561], [0.431, 13.076, 3.999], [0.749, 10.625, 7.857], [5.704, 3.075, 7.002], [10.901, 4.028, 2.393], [10.931, 1.207, 11.075], [8.973, 4.21, 5.41], [11.924, 1.72, 5.435], [4.609, 14.384, 12.592], [0.704, 7.552, 4.897], [9.911, 2.652, 7.705], [5.284, 7.458, 1.022], [3.09, 6.608, 12.058], [8.894, 8.545, 6.156], [2.401, 5.941, 7.401], [5.298, 9.59, 11.401], [4.339, 12.55, 4.944], [11.12, 6.506, 6.115], [9.48, 8.384, 11.177], [5.74, 7.109, 5.536], [10.357, 13.806, 4.424], [12.279, 9.965, 4.262]], "Se": [[12.816, 4.144, 0.565], [0.169, 9.554, 3.188], [9.178, 13.383, 14.168], [3.297, 2.171, 12.938], [14.226, 7.457, 12.956], [2.198, 14.143, 1.276], [1.142, 13.326, 12.444], [1.465, 3.195, 1.898], [11.686, 7.978, 9.884], [12.599, 0.212, 0.69], [6.433, 3.067, 10.935], [13.217, 12.559, 9.955], [1.487, 4.739, 11.282], [8.944, 8.963, 3.544], [3.181, 10.868, 2.377], [13.921, 5.861, 3.295], [13.136, 12.056, 5.657], [11.965, 10.293, 13.299], [10.45, 6.932, 13.847], [3.163, 6.709, 3.022], [10.011, 11.62, 10.663], [13.194, 0.579, 7.405], [13.268, 8.061, 6.689], [14.043, 1.182, 3.877], [6.738, 8.241, 13.165], [10.027, 10.798, 6.879], [13.394, 4.197, 6.062], [6.049, 10.557, 5.175], [5.383, 13.867, 6.945], [2.175, 9.502, 9.828], [5.036, 6.282, 10.31], [11.437, 11.287, 2.155], [7.635, 8.986, 9.26], [8.553, 14.435, 6.195], [6.479, 11.93, 11.684], [3.51, 10.619, 13.16], [1.838, 13.0, 7.76], [1.858, 2.156, 7.599], [9.801, 3.309, 13.01], [13.393, 1.961, 11.395], [3.411, 1.245, 4.515], [9.281, 0.98, 2.711], [6.893, 10.561, 1.184], [5.844, 13.679, 3.082], [6.959, 2.26, 0.385], [4.205, 0.35, 10.042], [8.863, 5.949, 10.609], [2.612, 9.775, 6.148], [11.161, 4.407, 9.121], [5.942, 4.082, 2.897]]}}, "structure_relaxed_by_dft": {"cubic_cell_side_angstrom": 14.546, "positions_angstrom": {"Sb": [[6.87, 5.731, 12.268], [11.633, 13.631, 13.002], [1.846, 5.677, 1.138], [1.572, 3.171, 5.219], [3.872, 8.55, 8.084], [3.84, 1.75, 2.144], [7.695, 11.625, 3.462], [7.561, 6.701, 3.26], [7.357, 1.178, 12.584], [8.605, 4.379, 0.493], [11.82, 5.045, 12.91], [8.75, 11.272, 13.075], [4.295, 4.953, 4.745], [3.646, 3.835, 9.062], [4.805, 12.323, 0.827], [0.547, 0.101, 10.331], [7.418, 5.355, 7.465], [4.354, 5.194, 14.334], [11.512, 6.618, 3.284], [13.818, 12.436, 1.33], [7.371, 1.613, 8.908], [12.494, 8.412, 0.44], [0.287, 6.271, 9.489], [11.495, 13.936, 8.767], [7.515, 1.702, 4.545], [13.539, 9.178, 11.41], [0.99, 1.189, 14.002], [8.33, 11.501, 8.841], [4.171, 12.657, 8.89], [2.622, 9.197, 0.476], [13.707, 3.662, 8.627], [0.431, 13.293, 3.899], [0.766, 10.722, 7.856], [5.66, 3.152, 7.108], [10.99, 3.882, 2.344], [11.049, 1.207, 11.074], [9.093, 4.14, 5.494], [12.03, 1.664, 5.381], [4.558, 0.017, 12.629], [0.62, 7.479, 4.923], [9.953, 2.506, 7.763], [5.147, 7.666, 1.118], [3.069, 6.67, 12.189], [9.029, 8.52, 6.126], [2.456, 6.039, 7.586], [5.484, 9.624, 11.415], [4.264, 12.562, 4.997], [11.331, 6.331, 6.174], [9.588, 8.414, 11.354], [6.067, 7.17, 5.686], [10.499, 13.893, 4.42], [12.394, 10.103, 4.343]], "Se": [[12.884, 4.063, 0.526], [0.133, 9.5, 3.246], [9.292, 13.51, 14.222], [3.305, 2.227, 13.065], [14.182, 7.362, 13.217], [2.152, 14.296, 1.337], [1.189, 13.518, 12.596], [1.627, 3.261, 1.994], [11.75, 7.91, 10.0], [12.679, 0.162, 0.65], [6.605, 3.112, 10.929], [13.399, 12.665, 10.042], [1.443, 4.823, 11.385], [8.94, 9.062, 3.523], [3.159, 10.966, 2.319], [13.986, 5.786, 3.262], [13.263, 12.226, 5.631], [12.059, 10.344, 13.266], [10.424, 6.961, 14.087], [3.199, 6.888, 3.123], [10.152, 11.683, 10.735], [13.351, 0.639, 7.406], [13.322, 8.149, 6.675], [14.094, 1.233, 3.818], [6.818, 8.28, 13.288], [10.081, 10.787, 6.989], [13.622, 4.416, 6.153], [5.978, 10.56, 5.052], [5.432, 13.838, 6.98], [2.219, 9.671, 9.839], [5.04, 6.385, 10.415], [11.587, 11.292, 2.112], [7.722, 9.024, 9.402], [8.557, 14.333, 6.133], [6.596, 11.994, 11.71], [3.698, 10.719, 13.228], [1.876, 13.088, 7.745], [1.932, 2.291, 7.696], [9.877, 3.289, 13.072], [13.504, 1.978, 11.484], [3.368, 1.265, 4.654], [9.252, 0.963, 2.723], [6.922, 10.716, 1.094], [5.718, 13.744, 3.104], [6.919, 2.321, 0.318], [4.234, 0.428, 10.075], [8.905, 6.0, 10.735], [2.572, 9.776, 6.11], [11.156, 4.332, 9.184], [5.814, 3.988, 2.917]]}}, "run_times": ["melt and quench on a learned NEP in LAMMPS, and an anneal on PET-MAD-S 1.6, 6 runs (98 to 102 atoms): 981 to 1,032 s each on 4 vCPUs (AMD EPYC).", "r²SCAN+rVV10 relaxation in VASP, 6 runs (98 to 102 atoms): 551 to 1,735 s each on 16 vCPUs (AMD EPYC).", "r²SCAN response to a field in VASP, 3 runs (98 to 102 atoms): 1,945 to 3,899 s each on 16 vCPUs (AMD EPYC).", "r²SCAN+rVV10 force constants in VASP, 3 runs (98 to 102 atoms): 351 to 655 s each on 16 vCPUs (AMD EPYC, Intel Xeon).", "r²SCAN+rVV10 elastic constants in VASP, 6 runs (98 to 102 atoms): 461 to 1,263 s each on 16 vCPUs (AMD EPYC, Intel Xeon).", "HSE06 levels in VASP, 4 runs (98 to 102 atoms): 145 to 247 s each on 16 vCPUs (AMD EPYC, Intel Xeon).", "r²SCAN optical spectrum in VASP, 4 runs (98 to 102 atoms): 449 to 652 s each on 16 vCPUs (AMD EPYC).", "r²SCAN response to a field in VASP, with no result: 4,957 s on 16 vCPUs (AMD EPYC)."]}